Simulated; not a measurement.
{"formula": "BiAuO2", "space_group": "P2_1/m", "property": "infrared spectrum", "method": {"name": "r²SCAN, from the harmonic vibrations at Γ and the Born charges", "program": "dft", "known_error": "In our tests of r²SCAN on 200 measured infrared and Raman lines of 41 crystals, half of the frequencies were within 1.6% and nine in ten within 7%, soft ones worst, but no intensity was compared with a measurement."}, "notes": ["By symmetry, the optical modes are 8Ag + 4Bg, seen in Raman spectra alone; and 3Au + 6Bu, seen in infrared spectra alone.", "Only a few kinds of bond are examined in naming a mode's motion, so it may also stretch others.", "The lines are at their harmonic, transverse frequencies. Stability away from Γ wasn't calculated. Intensities are areas, averaged over directions and for a mole of the formula as it's written. A relative one has the largest as 100, and is null where symmetry forbids the line. Brackets give the direction of the field that is absorbed. Only the main shares of the kinetic energy are given.", "The values leave out spin–orbit coupling.", "The remaining notes are on the crystal's structure and ground state.", "In our tests on compounds of Rh, Ir, Pd, Pt or Au with oxygen or a halogen, the gap in r²SCAN was typically 30 to 50% narrower than HSE06's, which may itself be too wide.", "With spin–orbit coupling a gap in r²SCAN is usually too narrow, so it needn't be nearer the real one than the gap without."], "caution": "Some of these results are doubtful; see the notes after them.", "values": {"infrared_active_lines": 9, "strongest_line_cm-1": 235, "its_intensity_km_per_mol": 599, "total_intensity_km_per_mol": 2625, "highest_polar_longitudinal_frequency_cm-1": 648, "lines": [{"frequency_cm-1": 57, "symmetry": "Au (∥ b)", "relative_intensity": 18, "raman_active": false, "kinetic_energy": "Bi 50%, Au 49%"}, {"frequency_cm-1": 58, "symmetry": "Bg", "relative_intensity": null, "raman_active": true, "kinetic_energy": "Bi 99%"}, {"frequency_cm-1": 66, "symmetry": "Bu (⊥ b)", "relative_intensity": 17, "raman_active": false, "kinetic_energy": "Bi 50%, Au 49%"}, {"frequency_cm-1": 70, "symmetry": "Ag", "relative_intensity": null, "raman_active": true, "kinetic_energy": "Au 61%, Bi 35%"}, {"frequency_cm-1": 75, "symmetry": "Bg", "relative_intensity": null, "raman_active": true, "kinetic_energy": "Au 98%"}, {"frequency_cm-1": 96, "symmetry": "Ag", "relative_intensity": null, "raman_active": true, "kinetic_energy": "Au 88%"}, {"frequency_cm-1": 116, "symmetry": "Ag", "relative_intensity": null, "raman_active": true, "kinetic_energy": "Bi 71%, Au 27%"}, {"frequency_cm-1": 142, "symmetry": "Ag", "relative_intensity": null, "raman_active": true, "kinetic_energy": "Bi 77%"}, {"frequency_cm-1": 168, "symmetry": "Bu (⊥ b)", "relative_intensity": 5, "raman_active": false, "kinetic_energy": "Bi 51%, Au 46%"}, {"frequency_cm-1": 218, "symmetry": "Bu (⊥ b)", "relative_intensity": 74, "raman_active": false, "kinetic_energy": "O 93%"}, {"frequency_cm-1": 235, "symmetry": "Au (∥ b)", "relative_intensity": 100, "raman_active": false, "kinetic_energy": "O 93%"}, {"frequency_cm-1": 284, "symmetry": "Ag", "relative_intensity": null, "raman_active": true, "kinetic_energy": "O 88%"}, {"frequency_cm-1": 294, "symmetry": "Bg", "relative_intensity": null, "raman_active": true, "kinetic_energy": "O 99%"}, {"frequency_cm-1": 336, "symmetry": "Au (∥ b)", "relative_intensity": 32, "raman_active": false, "kinetic_energy": "O 99%"}, {"frequency_cm-1": 367, "symmetry": "Bg", "relative_intensity": null, "raman_active": true, "kinetic_energy": "O 99%"}, {"frequency_cm-1": 387, "symmetry": "Ag", "relative_intensity": null, "raman_active": true, "kinetic_energy": "O 97%"}, {"frequency_cm-1": 411, "symmetry": "Bu (⊥ b)", "relative_intensity": 63, "raman_active": false, "kinetic_energy": "O 95%"}, {"frequency_cm-1": 547, "symmetry": "Bu (⊥ b)", "relative_intensity": 45, "raman_active": false, "kinetic_energy": "O 97%", "motion": "stretches Au–O"}, {"frequency_cm-1": 563, "symmetry": "Ag", "relative_intensity": null, "raman_active": true, "kinetic_energy": "O 94%", "motion": "stretches Au–O"}, {"frequency_cm-1": 578, "symmetry": "Bu (⊥ b)", "relative_intensity": 85, "raman_active": false, "kinetic_energy": "O 95%", "motion": "stretches Au–O"}, {"frequency_cm-1": 611, "symmetry": "Ag", "relative_intensity": null, "raman_active": true, "kinetic_energy": "O 99%", "motion": "stretches Au–O"}]}, "structure": {"cell": {"a": 6.435, "b": 3.612, "c": 6.717, "beta": 116.11}, "sites": [["Bi", "2e", 0.0695, 0.25, 0.2657], ["Au", "2e", 0.4706, 0.25, 0.8115], ["O", "2e", 0.1215, 0.25, 0.6925], ["O", "2e", 0.8172, 0.25, 0.9171]], "relaxed_in": "r²SCAN", "starting_structure": "a calculated one from the Materials Project"}, "ground_state": {"method": "r²SCAN", "program": "dft", "energy_above_hull_meV_per_atom": 49, "magnetic_order": "none"}, "notes_on_the_results": {"notes": ["The second strongest line, at 578 cm⁻¹, is 85% as strong as the strongest, so a small error could make them change places.", "The Born charges, as means over directions and each element's atoms, are 4.48 for Bi, 0.50 for Au and −2.49 for O. A line's dipole needn't follow from the mean Born charges, since their principal values run from 2.95 to 5.27 for Bi, from −0.38 to 2.16 for Au and from −2.78 to −1.85 for O.", "The remaining notes are on the crystal's structure and ground state.", "Learned potentials relaxed some other structures of this formula and put them higher, and DFT didn't calculate them, so one may still be lower."]}, "run_times": {"this_property": ["r²SCAN DFPT Γ-point phonons, permittivity and Born charges with their ground state (8 atoms, 120 k-points, further k-points of its own for the field's response): 5 s on one H100 GPU."]}}